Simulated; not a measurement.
{"series": "on amorphous SiO₂ with 4.1 OH per nm²: first MI₄ binds at O–H and loses I as HI; and in this step the grafted group loses I as HI to another O–H", "what_changes": "the central atom M", "about": "These values are gathered from the members' own records, and the series may have further members that aren't given here. A pair of members is compared in the methods that have both. The methods disagree on it if two put it in opposite orders, each by more than any stated margin, and it's otherwise too close to tell if one is within that margin. Signs are counted likewise. A percentage is null where the mean size is within the margin. Agreement between methods doesn't show that they're right.", "quantities": [{"quantity": "the barrier from the lowest earlier minimum on the surface to the saddle, in eV", "methods_and_checks": ["Plane-wave PAW DFT on slabs in VASP 6.6.1, with no zero-point terms. A learned potential proposed the structures, r²SCAN+rVV10 converged them, and any other method is a single point on those. This sort of step missed our check against measurements. Against 4 measured apparent activation energies, of silanes with silica's OH and of water with Al–CH₃, with zero-point terms added, r²SCAN+rVV10 was off by 0.27 eV on average (31% of their mean size), and too low in 2. On the same structures the error was 0.26 eV (30%) in HSE06-D3(BJ), 0.28 eV (33%) in rev-vdW-DF2, 0.48 eV (56%) in RPBE. Of 5 differences over 0.3 eV between those cases, r²SCAN+rVV10 had the right sign in 3, and was off by 0.45 eV (55%) on average. One reference was measured in supercritical CO₂, and one is our slope through two measured rates. No barrier of a metal precursor, or on a nitride, was checked. As a rough test of energies, one molecule's ligand exchanges in r²SCAN+rVV10 released this share of a whole cycle's measured heat, which includes the film's condensation: 72% for Al₂O₃. These checks, and any counts of repeated searches, are from calculations in our DFT code, another code. On our DFT code's structures for 81 cases, VASP's barriers and energies differed from that code's by a mean 0.016 eV in r²SCAN+rVV10 (1.4% of their mean size), by 0.009 eV or less in HSE06-D3(BJ) and RPBE (under 1%), and by 0.031 eV in rev-vdW-DF2 (3%). In the 38 quickest of 64 cases that were repeated whole, r²SCAN+rVV10's values differed by a median 0.013 eV (1%). But three of those searches ended with another path or site, and had values up to fourfold, or 1.5 eV, apart. RPBE has no dispersion term, so can put a state that dispersion binds, as it does a large adsorbed molecule, far too high. The methods' agreement is therefore also counted without it. A value “on a cluster” is a hybrid's on the slab, corrected to the named method on a cluster that is cut from it, and so isn't independent of that hybrid's."], "members": [{"member": "Sn", "note": "Its first exchange was kept to paired silanols, and so may be at another site than that exchange's own record has. It lies at whichever site of one amorphous patch its own search chose, so a difference from another member can be that of their sites.", "r²SCAN+rVV10": 1.44, "CCSD(T) on a cluster": 1.67, "HSE06-D3(BJ)": 1.64, "rev-vdW-DF2": 1.46, "RPBE": 1.56, "ωB97M-V on a cluster": 1.67}, {"member": "Zr", "note": "Its first exchange was kept to paired silanols, and so may be at another site than that exchange's own record has. It lies at whichever site of one amorphous patch its own search chose, so a difference from another member can be that of their sites.", "r²SCAN+rVV10": 0.76, "CCSD(T) on a cluster": 0.91, "HSE06-D3(BJ)": 0.84, "rev-vdW-DF2": 0.7, "RPBE": 0.64, "ωB97M-V on a cluster": 0.94}], "agreement": {"margin": 0.03, "all methods but CCSD(T) on a cluster and RPBE and ωB97M-V on a cluster": {"on_each_member's_sign": {"agree": 2, "disagree": 0}, "on_each_pair's_order": {"agree": 1, "disagree": 0}}, "all methods": {"on_each_member's_sign": {"agree": 2, "disagree": 0}, "on_each_pair's_order": {"agree": 1, "disagree": 0}}, "HSE06-D3(BJ) against r²SCAN+rVV10": {"on_each_member's_sign": {"agree": 2, "disagree": 0}, "on_each_pair's_order": {"agree": 1, "disagree": 0}, "mean_difference": 0.14, "mean_absolute_difference_as_percent_of_the_mean_size": 12.7, "mean_absolute_difference_in_changes_between_members_as_percent_of_their_mean_size": 17.6}, "rev-vdW-DF2 against r²SCAN+rVV10": {"on_each_member's_sign": {"agree": 2, "disagree": 0}, "on_each_pair's_order": {"agree": 1, "disagree": 0}, "mean_difference": -0.02, "mean_absolute_difference_as_percent_of_the_mean_size": 3.6, "mean_absolute_difference_in_changes_between_members_as_percent_of_their_mean_size": 11.8}, "CCSD(T) on a cluster against r²SCAN+rVV10": {"on_each_member's_sign": {"agree": 2, "disagree": 0}, "on_each_pair's_order": {"agree": 1, "disagree": 0}, "mean_difference": 0.19, "mean_absolute_difference_as_percent_of_the_mean_size": 17.3, "mean_absolute_difference_in_changes_between_members_as_percent_of_their_mean_size": 11.8}, "RPBE against r²SCAN+rVV10": {"on_each_member's_sign": {"agree": 2, "disagree": 0}, "on_each_pair's_order": {"agree": 1, "disagree": 0}, "mean_difference": 0.0, "mean_absolute_difference_as_percent_of_the_mean_size": 10.9, "mean_absolute_difference_in_changes_between_members_as_percent_of_their_mean_size": 35.3}, "ωB97M-V on a cluster against r²SCAN+rVV10": {"on_each_member's_sign": {"agree": 2, "disagree": 0}, "on_each_pair's_order": {"agree": 1, "disagree": 0}, "mean_difference": 0.205, "mean_absolute_difference_as_percent_of_the_mean_size": 18.6, "mean_absolute_difference_in_changes_between_members_as_percent_of_their_mean_size": 7.4}}}, {"quantity": "the largest rise on the whole way from the reactants to the products, any desorption included, in eV", "methods_and_checks": ["Plane-wave PAW DFT on slabs in VASP 6.6.1, with no zero-point terms. A learned potential proposed the structures, r²SCAN+rVV10 converged them, and any other method is a single point on those. This sort of step missed our check against measurements. Against 4 measured apparent activation energies, of silanes with silica's OH and of water with Al–CH₃, with zero-point terms added, r²SCAN+rVV10 was off by 0.27 eV on average (31% of their mean size), and too low in 2. On the same structures the error was 0.26 eV (30%) in HSE06-D3(BJ), 0.28 eV (33%) in rev-vdW-DF2, 0.48 eV (56%) in RPBE. Of 5 differences over 0.3 eV between those cases, r²SCAN+rVV10 had the right sign in 3, and was off by 0.45 eV (55%) on average. One reference was measured in supercritical CO₂, and one is our slope through two measured rates. No barrier of a metal precursor, or on a nitride, was checked. As a rough test of energies, one molecule's ligand exchanges in r²SCAN+rVV10 released this share of a whole cycle's measured heat, which includes the film's condensation: 72% for Al₂O₃. These checks, and any counts of repeated searches, are from calculations in our DFT code, another code. On our DFT code's structures for 81 cases, VASP's barriers and energies differed from that code's by a mean 0.016 eV in r²SCAN+rVV10 (1.4% of their mean size), by 0.009 eV or less in HSE06-D3(BJ) and RPBE (under 1%), and by 0.031 eV in rev-vdW-DF2 (3%). In the 38 quickest of 64 cases that were repeated whole, r²SCAN+rVV10's values differed by a median 0.013 eV (1%). But three of those searches ended with another path or site, and had values up to fourfold, or 1.5 eV, apart. RPBE has no dispersion term, so can put a state that dispersion binds, as it does a large adsorbed molecule, far too high. The methods' agreement is therefore also counted without it. A value “on a cluster” is a hybrid's on the slab, corrected to the named method on a cluster that is cut from it, and so isn't independent of that hybrid's."], "members": [{"member": "Sn", "note": "Its first exchange was kept to paired silanols, and so may be at another site than that exchange's own record has. It lies at whichever site of one amorphous patch its own search chose, so a difference from another member can be that of their sites.", "r²SCAN+rVV10": 1.44, "CCSD(T) on a cluster": 1.67, "HSE06-D3(BJ)": 1.64, "rev-vdW-DF2": 1.46, "RPBE": 1.56, "ωB97M-V on a cluster": 1.67}, {"member": "Zr", "note": "Its first exchange was kept to paired silanols, and so may be at another site than that exchange's own record has. It lies at whichever site of one amorphous patch its own search chose, so a difference from another member can be that of their sites.", "r²SCAN+rVV10": 0.76, "CCSD(T) on a cluster": 0.91, "HSE06-D3(BJ)": 0.84, "rev-vdW-DF2": 0.7, "RPBE": 0.64, "ωB97M-V on a cluster": 0.94}], "agreement": {"margin": 0.03, "all methods but CCSD(T) on a cluster and RPBE and ωB97M-V on a cluster": {"on_each_member's_sign": {"agree": 2, "disagree": 0}, "on_each_pair's_order": {"agree": 1, "disagree": 0}}, "all methods": {"on_each_member's_sign": {"agree": 2, "disagree": 0}, "on_each_pair's_order": {"agree": 1, "disagree": 0}}, "HSE06-D3(BJ) against r²SCAN+rVV10": {"on_each_member's_sign": {"agree": 2, "disagree": 0}, "on_each_pair's_order": {"agree": 1, "disagree": 0}, "mean_difference": 0.14, "mean_absolute_difference_as_percent_of_the_mean_size": 12.7, "mean_absolute_difference_in_changes_between_members_as_percent_of_their_mean_size": 17.6}, "rev-vdW-DF2 against r²SCAN+rVV10": {"on_each_member's_sign": {"agree": 2, "disagree": 0}, "on_each_pair's_order": {"agree": 1, "disagree": 0}, "mean_difference": -0.02, "mean_absolute_difference_as_percent_of_the_mean_size": 3.6, "mean_absolute_difference_in_changes_between_members_as_percent_of_their_mean_size": 11.8}, "CCSD(T) on a cluster against r²SCAN+rVV10": {"on_each_member's_sign": {"agree": 2, "disagree": 0}, "on_each_pair's_order": {"agree": 1, "disagree": 0}, "mean_difference": 0.19, "mean_absolute_difference_as_percent_of_the_mean_size": 17.3, "mean_absolute_difference_in_changes_between_members_as_percent_of_their_mean_size": 11.8}, "RPBE against r²SCAN+rVV10": {"on_each_member's_sign": {"agree": 2, "disagree": 0}, "on_each_pair's_order": {"agree": 1, "disagree": 0}, "mean_difference": 0.0, "mean_absolute_difference_as_percent_of_the_mean_size": 10.9, "mean_absolute_difference_in_changes_between_members_as_percent_of_their_mean_size": 35.3}, "ωB97M-V on a cluster against r²SCAN+rVV10": {"on_each_member's_sign": {"agree": 2, "disagree": 0}, "on_each_pair's_order": {"agree": 1, "disagree": 0}, "mean_difference": 0.205, "mean_absolute_difference_as_percent_of_the_mean_size": 18.6, "mean_absolute_difference_in_changes_between_members_as_percent_of_their_mean_size": 7.4}}}, {"quantity": "the reaction energy, in eV", "methods_and_checks": ["Plane-wave PAW DFT on slabs in VASP 6.6.1, with no zero-point terms. A learned potential proposed the structures, r²SCAN+rVV10 converged them, and any other method is a single point on those. This sort of step missed our check against measurements. Against 4 measured apparent activation energies, of silanes with silica's OH and of water with Al–CH₃, with zero-point terms added, r²SCAN+rVV10 was off by 0.27 eV on average (31% of their mean size), and too low in 2. On the same structures the error was 0.26 eV (30%) in HSE06-D3(BJ), 0.28 eV (33%) in rev-vdW-DF2, 0.48 eV (56%) in RPBE. Of 5 differences over 0.3 eV between those cases, r²SCAN+rVV10 had the right sign in 3, and was off by 0.45 eV (55%) on average. One reference was measured in supercritical CO₂, and one is our slope through two measured rates. No barrier of a metal precursor, or on a nitride, was checked. As a rough test of energies, one molecule's ligand exchanges in r²SCAN+rVV10 released this share of a whole cycle's measured heat, which includes the film's condensation: 72% for Al₂O₃. These checks, and any counts of repeated searches, are from calculations in our DFT code, another code. On our DFT code's structures for 81 cases, VASP's barriers and energies differed from that code's by a mean 0.016 eV in r²SCAN+rVV10 (1.4% of their mean size), by 0.009 eV or less in HSE06-D3(BJ) and RPBE (under 1%), and by 0.031 eV in rev-vdW-DF2 (3%). In the 38 quickest of 64 cases that were repeated whole, r²SCAN+rVV10's values differed by a median 0.013 eV (1%). But three of those searches ended with another path or site, and had values up to fourfold, or 1.5 eV, apart. RPBE has no dispersion term, so can put a state that dispersion binds, as it does a large adsorbed molecule, far too high. The methods' agreement is therefore also counted without it. A value “on a cluster” is a hybrid's on the slab, corrected to the named method on a cluster that is cut from it, and so isn't independent of that hybrid's."], "members": [{"member": "Sn", "note": "Its first exchange was kept to paired silanols, and so may be at another site than that exchange's own record has. It lies at whichever site of one amorphous patch its own search chose, so a difference from another member can be that of their sites.", "r²SCAN+rVV10": 1.42, "CCSD(T) on a cluster": 1.48, "HSE06-D3(BJ)": 1.65, "rev-vdW-DF2": 1.42, "RPBE": 1.11, "ωB97M-V on a cluster": 1.51}, {"member": "Zr", "note": "Its first exchange was kept to paired silanols, and so may be at another site than that exchange's own record has. It lies at whichever site of one amorphous patch its own search chose, so a difference from another member can be that of their sites.", "r²SCAN+rVV10": 0.72, "CCSD(T) on a cluster": 0.75, "HSE06-D3(BJ)": 0.84, "rev-vdW-DF2": 0.62, "RPBE": 0.02, "ωB97M-V on a cluster": 0.77}], "agreement": {"margin": 0.03, "all methods but CCSD(T) on a cluster and RPBE and ωB97M-V on a cluster": {"on_each_member's_sign": {"agree": 2, "disagree": 0}, "on_each_pair's_order": {"agree": 1, "disagree": 0}}, "all methods": {"on_each_member's_sign": {"agree": 1, "disagree": 0, "too_close_to_tell": 1}, "on_each_pair's_order": {"agree": 1, "disagree": 0}}, "HSE06-D3(BJ) against r²SCAN+rVV10": {"on_each_member's_sign": {"agree": 2, "disagree": 0}, "on_each_pair's_order": {"agree": 1, "disagree": 0}, "mean_difference": 0.175, "mean_absolute_difference_as_percent_of_the_mean_size": 16.4, "mean_absolute_difference_in_changes_between_members_as_percent_of_their_mean_size": 15.7}, "rev-vdW-DF2 against r²SCAN+rVV10": {"on_each_member's_sign": {"agree": 2, "disagree": 0}, "on_each_pair's_order": {"agree": 1, "disagree": 0}, "mean_difference": -0.05, "mean_absolute_difference_as_percent_of_the_mean_size": 4.7, "mean_absolute_difference_in_changes_between_members_as_percent_of_their_mean_size": 14.3}, "CCSD(T) on a cluster against r²SCAN+rVV10": {"on_each_member's_sign": {"agree": 2, "disagree": 0}, "on_each_pair's_order": {"agree": 1, "disagree": 0}, "mean_difference": 0.045, "mean_absolute_difference_as_percent_of_the_mean_size": 4.2, "mean_absolute_difference_in_changes_between_members_as_percent_of_their_mean_size": 4.3}, "RPBE against r²SCAN+rVV10": {"on_each_member's_sign": {"agree": 1, "disagree": 0, "too_close_to_tell": 1}, "on_each_pair's_order": {"agree": 1, "disagree": 0}, "mean_difference": -0.505, "mean_absolute_difference_as_percent_of_the_mean_size": 47.2, "mean_absolute_difference_in_changes_between_members_as_percent_of_their_mean_size": 55.7}, "ωB97M-V on a cluster against r²SCAN+rVV10": {"on_each_member's_sign": {"agree": 2, "disagree": 0}, "on_each_pair's_order": {"agree": 1, "disagree": 0}, "mean_difference": 0.07, "mean_absolute_difference_as_percent_of_the_mean_size": 6.5, "mean_absolute_difference_in_changes_between_members_as_percent_of_their_mean_size": 5.7}}}]}